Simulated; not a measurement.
{"formula": "Mn3Al9Ge", "space_group": "P6_3/mmc", "property": "magnetic moments under pressure", "method": {"name": "r²SCAN, from cells of slightly less and more volume with the shape and atoms relaxed, at 0 K", "program": "dft", "known_error": "In our tests of r²SCAN on three strongly magnetic metals, the net moment's fall with pressure was within 12% of the measured one in two of them, but three times too small in YFe₂, and in 29 crystals whose d ln m/d ln V was 1 or more, another meta-GGA found no magnetic order in half, and typically differed by a factor of two in the rest."}, "notes": ["The remaining notes are on the crystal's structure and ground state.", "r²SCAN can give a metal moments that are too large, or that the real one lacks, and can choose the wrong order."], "caution": "The crystal's structure or ground state is in some doubt; see the notes after the results.", "values": {"log_moment_slope_with_log_volume": 2.04, "hydrostatic_bulk_modulus_GPa": 101}, "structure": {"cell": {"a": 7.532, "c": 7.771}, "sites": [["Mn", "6h", 0.1186, 0.2372, 0.25], ["Al", "6h", 0.4587, 0.9174, 0.25], ["Al", "12k", 0.2051, 0.4102, 0.562], ["Ge", "2a", 0, 0, 0]], "relaxed_in": "r²SCAN", "starting_structure": "a guess, made by putting other elements into another crystal's structure, and relaxing or resizing it with learned potentials"}, "ground_state": {"method": "r²SCAN", "program": "dft", "energy_above_hull_meV_per_atom": 33, "magnetic_order": "antiferromagnetic", "kind_of_order_is_decided_in_this_method": false}, "notes_on_the_results": {"notes": ["With 2% less and more volume (steps of 0.02 in ln V), and the shape and atoms relaxed, in the same magnetic order, the pressure changes by +2.11 and −1.91 GPa, which is a bulk modulus of 101 GPa. Each 1% of volume changes a by 0.29% and c by 0.41%.", "The integral of the spin density's size, which is 0.65 μB per atom, changes by −4.12% when squeezed and by +4.03% when stretched, so d ln m/d ln V is 2.04.", "The remaining notes are on the crystal's structure and ground state.", "The magnetic order is undecided, since the lowest states are too close to rank with confidence."]}, "run_times": {"this_property": ["r²SCAN relaxation in a fixed cell, 5 runs (26 atoms, 7×7×7 k-mesh, spin-polarised): from 50 s (1 step) to 1.7 min (4 steps) on 16 vCPUs (AMD EPYC), summing to 7.2 min."]}}